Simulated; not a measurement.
{"formula": "Rb2LiVS4", "space_group": "Fddd", "property": "band gap", "method": {"name": "HSE06, without phonons or spin–orbit coupling, but for the values that name the coupling", "program": "dft", "known_error": "We have no test on such crystals, and in our tests on other compounds of early transition metals HSE06 was usually wider than the measured gap, mostly an edge of absorption, by 0.4 to 1.0 eV."}, "values": {"band_gap_eV": 2.58, "gap_type": "direct", "valence_top_at": "Γ", "conduction_bottom_at": "Γ", "least_direct_gap_eV": 2.58, "band_gap_with_spin_orbit_eV": 2.58}, "structure": {"origin_choice": 2, "cell": {"a": 5.786, "b": 13.011, "c": 23.057}, "sites": [["Rb", "16g", 0.125, 0.125, 0.4463], ["Li", "8a", 0.125, 0.125, 0.125], ["V", "8b", 0.125, 0.125, 0.625], ["S", "32h", 0.0923, 0.28, 0.9283]], "relaxed_in": "r²SCAN+rVV10", "starting_structure": "a measured one from the Crystallography Open Database"}, "ground_state": {"method": "r²SCAN+rVV10", "program": "dft", "energy_above_hull_meV_per_atom": 0, "band_gap_eV": 1.8, "magnetic_order": "none"}, "notes_on_the_results": {"notes": ["Spin–orbit coupling doesn't change the gap in r²SCAN on this structure, and so is taken not to change HSE06's."]}, "run_times": {"this_property": ["HSE06 single point with band energies (16 atoms, 30 k-points, bands at 4 k-points): 33 s on 16 vCPUs (AMD EPYC).", "r²SCAN single point, 2 runs (16 atoms): 9 s (20 k-points) and 22 s (120 k-points) on 4 vCPUs (AMD EPYC).", "r²SCAN single point with band energies (16 atoms, 20 k-points, bands at 42 k-points): 6 s on 16 vCPUs (AMD EPYC).", "r²SCAN single point with band energies (16 atoms, 20 k-points, bands at 8 k-points): 11 s on 4 vCPUs (AMD EPYC).", "r²SCAN+SOC single point with band energies (16 atoms, 20 k-points, with a search for the band edges over many further k-points): 17 s on 16 vCPUs (AMD EPYC).", "Together these used 18 vCPU-minutes.", "Of these, the runs added for a study of the band edges with spin–orbit coupling (methods run: r²SCAN, r²SCAN+SOC) used 8.9 vCPU-minutes.", "A calculation may also rest on runs that weren't added for it."]}}